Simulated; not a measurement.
{"material": "amorphous SiO₂/largely crystalline HfO₂ with an oxide layer of 75% La and 25% Sn", "family": "dipole layers between amorphous silica and largely crystalline hafnia", "design": {"dopant": "Sn", "codopant": "La", "share": 75}, "added_cations_1e14_per_cm2": {"La": 5.44, "Sn": 1.81}, "method": "Learned potentials made this structure. NEP89 quenched the two films, and PET-MAD relaxed them, and then, with every mass set to 25 u, melted the middle of the stack at 5000 K, held it at 3200 K for 4.5 ps, cooled it to 1400 K in 9 ps and then to 100 K, and relaxed it. r²SCAN at 500 eV (PAW, Γ point, dipole correction) then relaxed it for up to 12 steps, towards 0.12 eV/Å. Atoms tagged 0 stayed where the potentials put them, and those tagged 2 moved as one body. The undoped stacks' and crystalline oxides' values were calculated beforehand in the DFT code, with the same PAW files. A threshold shift is the vacuum step of a blank, which is the same stack with a layer of HfO₂, less this stack's.", "check_against_measurements": "This method missed its check: for six elements, differences between mean shifts were 0.32 V off, where 0.25 was allowed and predicting no change gives 0.44. That supports a large change's direction, and not its size. The other quantities are unchecked. No measured shift was compared for Sn.", "limits": "There is no silicon channel, gate metal or fixed charge, and the layer was put at the interface by hand. The potentials have no explicit long-range electrostatics. PET-MAD's energies favour large dipoles more than r²SCAN's do, so it probably exaggerates differences between layers. The slab's free faces can set its gap. The melt's height is fixed by an assumed volume for each oxide, which the added thickness mostly repeats.", "note": "This is one small glass. Its step scatters from glass to glass by 0.6 to 1.2 V, depending on the layer, so only the mean of many is a prediction. A state's shares are as the DFT code divides it among the atoms, and another division would give other shares.", "zero_of_the_shifts": "The blank only adds HfO₂ to HfO₂, which should shift nothing, yet its vacuum step lies 0.26 ± 0.05 V from that of the stack with no layer, for an unknown cause. So the zero of these shifts is unsure by about that much, and those from the blank were mostly more negative than the measured ones.", "threshold_shift_of_all_cells_V": {"mean": -0.511, "standard_error": 0.065, "cells": 123, "mean_from_the_stack_with_no_layer": -0.237}, "r2SCAN": {"vacuum_step_hafnia_less_silica_eV": -1.585, "slab_gap_eV": 3.821, "highest_filled_state_shares": {"Si": 0.01, "O": 0.91, "Hf": 0.0, "La": 0.07, "Sn": 0.0}, "lowest_empty_state_shares": {"Si": 0.02, "O": 0.57, "Hf": 0.05, "La": 0.11, "Sn": 0.26}, "threshold_shift_V": -0.198, "largest_force_left_eV_per_angstrom": 0.089, "dopants": {"La": {"effective_coordination_number": 5.08, "oxygen_bond_angstrom": 2.38, "share_of_its_oxygens_on_Si": 0.61, "share_of_its_oxygens_on_Hf": 0.36}, "Sn": {"effective_coordination_number": 5.21, "oxygen_bond_angstrom": 2.051, "share_of_its_oxygens_on_Si": 0.33, "share_of_its_oxygens_on_Hf": 0.44}}, "Si_O_Si_bridges": 39, "oxygens_on_one_Si": 18, "O_O_bonds": 0}, "structure_from_the_learned_potentials": {"cell_angstrom": [10.5, 10.5, 30.0], "elements": "Si Si Si O O Si O Si O O O O O Si O Si O Si O O O Si O O Si O O O O O Si Si Si O Si Si O Si O O O O Si O Si O O O O O Si Si O O O Si Si O O O Si O O Si O O O O O O O O O O Hf O Hf Hf Hf O O Hf O O O O O O Hf Hf O Hf Hf O O Hf Hf O O Hf Hf Hf O O O Hf O Hf O Hf Hf O O O O O Hf O O Hf O O O O O O O O O O Hf O O O O O Hf O O Hf O O O Hf O O O O O O La O La O La Sn Sn La La O O O O O La", "tags": "011111111000010101011101111100100011001111100111110000000001000010010111211122221121122112212122121221212111221211121122111121211211222121222221111111111111111111111", "positions_angstrom": [[6.223, 4.49, 6.812], [5.809, 4.691, 9.693], [5.829, 3.402, 12.443], [2.476, 2.798, 11.164], [9.842, 10.132, 15.936], [1.733, 4.256, 11.353], [1.09, 4.654, 9.901], [0.786, 9.406, 15.86], [1.425, 9.651, 14.365], [4.187, 0.811, 6.161], [7.568, 8.087, 6.263], [6.368, 3.982, 8.34], [7.666, 4.291, 6.064], [4.444, 8.242, 15.431], [9.73, 7.758, 7.744], [3.485, 1.736, 11.829], [4.166, 2.169, 8.355], [6.545, 1.702, 17.072], [9.373, 4.705, 7.998], [6.685, 2.486, 15.689], [2.601, 0.826, 12.863], [1.472, 10.122, 12.803], [4.89, 8.663, 6.616], [2.029, 9.098, 11.682], [8.274, 9.704, 15.855], [6.698, 5.954, 10.32], [7.843, 9.707, 14.322], [7.29, 2.892, 12.815], [3.679, 10.112, 8.455], [10.27, 10.38, 7.472], [7.25, 10.214, 9.793], [9.988, 9.17, 8.485], [6.169, 7.696, 7.072], [6.127, 0.39, 8.637], [6.098, 7.476, 10.212], [3.507, 6.3, 10.491], [9.416, 6.224, 5.714], [9.2, 7.764, 6.209], [9.476, 3.259, 10.142], [0.715, 4.165, 12.599], [4.388, 9.788, 15.017], [10.295, 7.879, 11.173], [1.213, 8.253, 10.519], [8.571, 9.499, 9.163], [10.389, 3.931, 9.011], [6.724, 8.871, 10.823], [7.804, 0.592, 11.008], [5.685, 3.57, 10.835], [2.95, 5.334, 11.699], [7.511, 0.238, 16.936], [9.216, 4.729, 6.368], [3.746, 9.859, 6.835], [6.428, 7.874, 8.695], [5.076, 3.48, 6.206], [2.205, 9.547, 6.294], [0.645, 10.102, 6.138], [0.906, 2.618, 6.469], [0.977, 9.071, 9.106], [0.717, 1.18, 5.666], [4.315, 5.346, 9.428], [3.995, 2.358, 6.735], [5.842, 6.102, 6.774], [2.51, 2.918, 6.343], [4.596, 0.791, 9.118], [4.281, 0.887, 10.696], [0.59, 2.769, 8.089], [10.373, 3.712, 5.792], [2.24, 7.114, 9.977], [10.183, 8.895, 5.443], [4.595, 8.16, 17.096], [4.581, 2.383, 12.849], [3.227, 7.358, 14.86], [9.799, 4.653, 22.735], [6.768, 8.347, 18.656], [8.087, 4.6, 19.016], [8.016, 8.542, 20.801], [1.05, 0.518, 23.028], [6.299, 8.426, 24.124], [2.795, 3.18, 24.127], [6.299, 9.9, 22.735], [4.518, 5.921, 20.833], [9.816, 2.222, 20.426], [6.298, 1.928, 22.542], [0.963, 0.782, 20.841], [2.629, 1.044, 18.856], [4.547, 1.883, 24.5], [1.049, 1.888, 24.5], [6.952, 2.805, 18.291], [6.31, 2.019, 20.412], [9.798, 3.182, 24.127], [2.8, 9.903, 22.741], [9.682, 7.323, 20.432], [6.296, 3.179, 24.126], [0.654, 4.984, 16.817], [1.049, 7.136, 24.5], [9.802, 8.431, 24.129], [6.382, 7.007, 17.107], [2.799, 1.93, 22.541], [6.293, 5.828, 18.982], [4.548, 0.516, 23.026], [4.546, 5.765, 23.02], [8.144, 9.963, 19.308], [6.302, 7.177, 22.538], [6.395, 0.461, 19.198], [8.044, 1.884, 24.498], [0.983, 10.344, 18.956], [8.137, 5.955, 20.772], [2.89, 2.266, 20.356], [8.05, 7.133, 24.493], [1.048, 5.77, 23.024], [6.334, 7.323, 20.435], [1.045, 4.33, 24.553], [7.97, 3.304, 20.598], [9.736, 6.181, 18.718], [2.727, 3.648, 18.611], [4.547, 4.324, 24.548], [1.064, 4.765, 18.937], [0.995, 6.241, 20.774], [9.805, 1.932, 22.543], [2.799, 8.429, 24.127], [4.485, 0.917, 20.924], [4.748, 3.305, 20.092], [1.726, 10.255, 16.889], [9.822, 3.618, 18.837], [8.047, 4.326, 24.549], [4.662, 8.417, 20.466], [9.801, 9.903, 22.74], [9.981, 8.863, 19.172], [1.105, 3.386, 20.552], [6.298, 4.65, 22.735], [2.924, 7.31, 20.478], [7.944, 5.507, 16.971], [4.55, 7.131, 24.493], [2.797, 7.18, 22.54], [9.809, 7.182, 22.541], [4.971, 5.281, 16.936], [8.047, 5.765, 23.022], [2.179, 8.894, 19.602], [2.795, 4.652, 22.738], [8.048, 0.515, 23.027], [4.551, 9.573, 24.552], [8.047, 9.575, 24.552], [1.051, 9.578, 24.557], [4.345, 4.89, 18.834], [4.966, 1.284, 17.149], [5.646, 4.722, 13.356], [8.213, 8.128, 16.462], [8.164, 0.763, 20.928], [10.494, 0.127, 12.406], [5.804, 7.294, 15.147], [3.942, 5.291, 14.817], [0.666, 7.886, 16.331], [8.685, 9.081, 12.334], [9.582, 2.962, 14.462], [3.364, 1.187, 15.486], [0.542, 4.225, 14.78], [9.756, 6.544, 16.614], [7.659, 4.25, 14.808], [4.397, 9.93, 18.694], [4.634, 7.406, 10.902], [2.363, 3.473, 14.97], [2.759, 6.152, 18.841], [9.703, 5.782, 14.722], [9.685, 0.883, 18.877], [9.361, 2.257, 12.078]]}, "structure_after_r2SCAN": {"cell_angstrom": [10.5, 10.5, 30.0], "elements": "Si Si Si O O Si O Si O O O O O Si O Si O Si O O O Si O O Si O O O O O Si Si Si O Si Si O Si O O O O Si O Si O O O O O Si Si O O O Si Si O O O Si O O Si O O O O O O O O O O Hf O Hf Hf Hf O O Hf O O O O O O Hf Hf O Hf Hf O O Hf Hf O O Hf Hf Hf O O O Hf O Hf O Hf Hf O O O O O Hf O O Hf O O O O O O O O O O Hf O O O O O Hf O O Hf O O O Hf O O O O O O La O La O La Sn Sn La La O O O O O La", "tags": "011111111000010101011101111100100011001111100111110000000001000010010111211122221121122112212122121221212111221211121122111121211211222121222221111111111111111111111", "positions_angstrom": [[6.223, 4.49, 6.812], [5.814, 4.714, 9.672], [5.858, 3.462, 12.392], [2.611, 2.895, 11.029], [10.174, 10.309, 15.944], [1.774, 4.289, 11.263], [1.102, 4.694, 9.837], [1.087, 9.522, 15.715], [1.541, 9.66, 14.171], [4.187, 0.811, 6.161], [7.568, 8.087, 6.263], [6.368, 3.982, 8.34], [7.666, 4.291, 6.064], [4.781, 8.538, 15.04], [9.73, 7.758, 7.744], [3.543, 1.811, 11.746], [4.166, 2.169, 8.355], [6.775, 1.9, 16.846], [9.373, 4.705, 7.998], [6.839, 2.645, 15.438], [2.602, 0.932, 12.735], [1.566, 10.155, 12.638], [4.89, 8.663, 6.616], [2.165, 9.121, 11.559], [8.602, 9.954, 15.694], [6.716, 5.958, 10.319], [8.236, 10.05, 14.157], [7.344, 3.018, 12.708], [3.679, 10.112, 8.455], [10.27, 10.38, 7.472], [7.25, 10.233, 9.787], [9.988, 9.17, 8.485], [6.169, 7.696, 7.072], [6.127, 0.39, 8.637], [6.115, 7.487, 10.211], [3.539, 6.33, 10.439], [9.416, 6.224, 5.714], [9.2, 7.764, 6.209], [9.513, 3.253, 10.156], [0.761, 4.129, 12.496], [4.768, 10.07, 14.575], [10.426, 7.807, 11.177], [1.298, 8.242, 10.471], [8.571, 9.499, 9.163], [10.389, 3.931, 9.011], [6.744, 8.882, 10.813], [7.823, 0.612, 10.983], [5.632, 3.585, 10.794], [2.945, 5.402, 11.655], [7.791, 0.472, 16.746], [9.216, 4.729, 6.368], [3.746, 9.859, 6.835], [6.428, 7.874, 8.695], [5.076, 3.48, 6.206], [2.205, 9.547, 6.294], [0.645, 10.102, 6.138], [0.906, 2.618, 6.469], [0.977, 9.071, 9.106], [0.717, 1.18, 5.666], [4.339, 5.38, 9.376], [3.995, 2.358, 6.735], [5.842, 6.102, 6.774], [2.51, 2.918, 6.343], [4.596, 0.791, 9.118], [4.34, 0.886, 10.694], [0.59, 2.769, 8.089], [10.373, 3.712, 5.792], [2.305, 7.131, 9.853], [10.183, 8.895, 5.443], [4.903, 8.496, 16.712], [4.633, 2.411, 12.817], [3.513, 7.704, 14.515], [10.018, 4.913, 22.455], [6.982, 8.597, 18.382], [8.29, 4.844, 18.771], [8.231, 8.79, 20.533], [1.269, 0.778, 22.748], [6.518, 8.686, 23.845], [3.014, 3.44, 23.847], [6.518, 10.16, 22.456], [4.732, 6.162, 20.554], [10.032, 2.476, 20.155], [6.517, 2.188, 22.262], [1.182, 1.037, 20.567], [2.834, 1.312, 18.584], [4.766, 2.143, 24.22], [1.268, 2.148, 24.22], [7.178, 3.029, 18.031], [6.524, 2.262, 20.14], [10.017, 3.442, 23.848], [3.019, 10.163, 22.462], [9.897, 7.576, 20.156], [6.514, 3.438, 23.847], [0.865, 5.163, 16.582], [1.268, 7.396, 24.221], [10.021, 8.691, 23.849], [6.608, 7.279, 16.822], [3.018, 2.19, 22.262], [6.513, 6.087, 18.705], [4.767, 0.776, 22.747], [4.765, 6.025, 22.741], [8.37, 10.219, 19.047], [6.521, 7.436, 22.258], [6.612, 0.692, 18.949], [8.263, 2.143, 24.219], [1.202, 10.602, 18.674], [8.351, 6.209, 20.509], [3.112, 2.523, 20.08], [8.268, 7.393, 24.214], [1.267, 6.03, 22.745], [6.559, 7.578, 20.153], [1.264, 4.59, 24.274], [8.17, 3.557, 20.342], [9.935, 6.432, 18.455], [2.951, 3.916, 18.372], [4.766, 4.584, 24.268], [1.284, 5.014, 18.699], [1.212, 6.482, 20.499], [10.024, 2.192, 22.264], [3.018, 8.689, 23.847], [4.697, 1.174, 20.646], [4.983, 3.554, 19.808], [2.109, 10.364, 16.66], [10.03, 3.882, 18.603], [8.266, 4.586, 24.27], [4.874, 8.643, 20.189], [10.02, 10.163, 22.461], [10.205, 9.126, 18.928], [1.324, 3.64, 20.294], [6.517, 4.91, 22.455], [3.13, 7.56, 20.203], [8.154, 5.733, 16.716], [4.769, 7.391, 24.214], [3.016, 7.44, 22.26], [10.028, 7.442, 22.261], [5.181, 5.553, 16.665], [8.266, 6.025, 22.743], [2.376, 9.161, 19.389], [3.014, 4.912, 22.459], [8.267, 0.775, 22.748], [4.77, 9.833, 24.272], [8.266, 9.835, 24.273], [1.27, 9.838, 24.277], [4.574, 5.153, 18.577], [5.202, 1.468, 16.935], [5.655, 4.801, 13.265], [8.463, 8.356, 16.216], [8.388, 1.019, 20.656], [10.583, 0.102, 12.21], [6.108, 7.523, 14.817], [3.96, 5.58, 14.644], [0.939, 8.008, 16.201], [8.788, 9.028, 12.229], [9.655, 3.085, 14.443], [3.712, 1.425, 15.177], [0.659, 4.307, 14.617], [9.974, 6.722, 16.364], [7.757, 4.474, 14.627], [4.585, 10.159, 18.43], [4.66, 7.41, 10.91], [2.515, 3.641, 14.761], [2.989, 6.419, 18.552], [9.91, 5.951, 14.487], [9.912, 1.15, 18.612], [9.388, 2.212, 12.081]]}, "run_times": ["melt and quench of 2 cells with the learned potential PET-MAD, 64 runs (165 atoms): 2,073 to 5,273 s each on 4 vCPUs (AMD EPYC, Intel Xeon).", "r²SCAN relaxation, 128 runs (165 atoms): 131 to 2,076 s each on 16 vCPUs (AMD EPYC, Intel Xeon).", "HSE06 single point, 4 runs (165 atoms): 405 to 463 s each on 16 vCPUs (AMD EPYC)."]}